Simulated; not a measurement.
{"formula": "K2Ca6Si4O15", "space_group": "P2/c", "property": "point defect", "of": {"defect": "Er on Ca's site", "site": ["Ca", "4g", 0.4898, 0.2342, 0.4194]}, "method": {"name": "HSE06 supercell at one k-point, with the atoms held where r²SCAN left them after a search in PBEsol, and corrected for its size, with the 4f electrons of Er held in the core, as many as Er³⁺ has", "program": "VASP 6.6.1, with our DFT code for the band gap and the permittivities, and pydefect 0.10.1 for the correction", "known_error": "This sort of defect wasn't checked systematically, but donors' levels deeper than 0.1 eV were 0.3 eV from measured ones on average, and anion vacancies' 0.5 eV; any level at which the 4f shell of Er gains or loses an electron is missing, and so is any charge that needs one."}, "notes": ["The remaining notes are on the crystal's structure and ground state.", "The gap in r²SCAN is typically 20 to 30% too narrow, by our tests."], "caution": "Some of these results are doubtful; see the notes after them.", "values": {"stable_charges": null, "transition_levels": null}, "structure": {"cell": {"a": 7.381, "b": 5.544, "c": 17.156, "beta": 90.33}, "sites": [["K", "4g", 0.0265, 0.2474, 0.417], ["Ca", "2e", 0, 0.7034, 0.25], ["Ca", "2f", 0.5, 0.6505, 0.25], ["Ca", "4g", 0.2455, 0.261, 0.5909], ["Ca", "4g", 0.4898, 0.2342, 0.4194], ["Si", "4g", 0.2241, 0.2114, 0.2369], ["Si", "4g", 0.2673, 0.2492, 0.9341], ["O", "2e", 0, 0.2574, 0.25], ["O", "4g", 0.0726, 0.252, 0.8876], ["O", "4g", 0.2464, 0.072, 0.7156], ["O", "4g", 0.2751, 0.0256, 0.9979], ["O", "4g", 0.2732, 0.3903, 0.1646], ["O", "4g", 0.2935, 0.4937, 0.9867], ["O", "4g", 0.3224, 0.3141, 0.3129], ["O", "4g", 0.4473, 0.2075, 0.8806]], "relaxed_in": "r²SCAN", "starting_structure": "a calculated one from the Open Quantum Materials Database"}, "ground_state": {"method": "r²SCAN", "program": "our DFT code", "energy_above_hull_meV_per_atom": 0, "magnetic_order": "none"}, "notes_on_the_results": {"notes": ["Charges from +1 to −1 were calculated, in a supercell of 108 atoms whose images lie 9.2 Å apart. There, at one mean-value k-point, away from Γ, VASP relaxed 13 defect structures with PBEsol, and then, with r²SCAN, the best at each charge that the defect held. A relaxation stops, often at its first step in the second functional, once it is predicted to gain under 4 meV more in the first or 8 meV in the second, and that gain is counted. One that runs out of steps may have up to 50 meV left. The size correction (after Kumagai and Oba) uses a static permittivity of 8.8 to 10.5 by axis. Of three sites it is on the one that is lowest at a charge of +1, by 0.10 and 0.67 eV in PBEsol. Its other charges were started only there, and on another site its levels may differ. Of the four sites that Ca has, only three were calculated.", "VASP then ran HSE06 on three of the defect's structures and on the perfect cell, with the atoms held. Those are the states that were stable in r²SCAN or might become so, and the hybrid hasn't tested any other charge. The valence-band top is the perfect cell's highest level, moved by r²SCAN's step from its k-point to the true top, and the gap of 6.7 eV is HSE06's by our DFT code.", "Its levels in HSE06 aren't settled, since not every run finished soundly.", "Counting from the valence-band top, the study from r²SCAN's energies, in the same gap, has (+1/0) at 5.92 eV; (0/−1) unsettled at 6.40 eV. That study's energy at a charge of 0 isn't plain r²SCAN's, whose self-interaction tends to spread a carrier. The trapped electron's energy is taken from its orbital, as calculated in the same structure without that carrier. Not all of that study's levels are settled.", "These further numbers aren't settled. HSE06 has only a state at a charge of +1, and so no level."]}, "run_times": {"this_property": ["Our DFT code, r²SCAN single point (54 atoms, 12 k-points): 25 s on 4 vCPUs (AMD EPYC).", "Our DFT code, HSE06 single point with band energies (54 atoms, 8 k-points, bands at 3 k-points): 7.2 min on 16 vCPUs (AMD EPYC).", "Our DFT code, r²SCAN single point with band energies (54 atoms, 24 k-points, bands at 4 k-points): 17 s on 16 vCPUs (AMD EPYC).", "Our DFT code, r²SCAN DFPT Γ-point phonons, permittivity and Born charges with their ground state (54 atoms, 12 k-points, further k-points of its own for the field's response): 3.1 min on 16 vCPUs (AMD EPYC).", "pydefect, finite-size charge corrections, 20 runs: 2 to 7 s each on 4 vCPUs, summing to 70 s.", "Its runs, timed or not, include those on the perfect crystal, and the semilocal search for the defect's structures."]}}